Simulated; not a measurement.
{"material": "amorphous Ge₃₄Sb₁₁Se₅₅", "family": "chalcogenide glasses", "design": {"Ge": 34, "As": 0, "Sb": 11, "Si": 0, "Ga": 0, "chalcogens": {"Se": 100}}, "nominal_atomic_percent": {"Ge": 34, "Sb": 11, "Se": 55.0}, "method": "A learned potential (a NEP fitted to r²SCAN-D3) cooled 16 melts of about 400 atoms from 1400 K at 0.5 K/ps in LAMMPS. The melts were cooled under 0.1 GPa, which was then released. The densities and neighbours are the potential's, at 300 K, over the 16 that stayed amorphous. The mean coordination counts an atom's neighbours, which lie within 1.18 times the sum of the covalent radii. The neighbours are counted in the same way. The rest are means over small cells, which the potential quenched faster. r²SCAN-D3 in the DFT code relaxed the atoms without spin, in a cell whose volume the potential had set, and HSE06 was run on the result. A gap lies between a cell's highest filled and lowest empty levels at Γ. The gap without tail states leaves about four orbitals per hundred atoms out of each band. The formation energy is from the elements' crystals, with no correction. The quench is many orders of magnitude faster than any real melt's, and the glass has no hydrogen or pores, so a deposited film may be denser or lighter. This composition may crystallise or unmix when it is really melted. In tests r²SCAN-D3 lowered the potential's resting cells by 20 to 75 meV/atom, so the potential's structures are approximate.", "check_against_measurements": {"summary": "This method's density was compared with 44 bulk chalcogenide glasses. It was 5% low on average and 12% low at worst, and a change between any two was off by 4.4% (root mean square). Between like glasses of one series it did no better than keeping the volume of an atom constant. The error follows the composition, for a reason that is unchecked. Ge–As–Se glasses with at most 25% Ge and at least 60% Se were 6 to 10% too light and GeS₂ 12%, while selenides with 33 to 40% Ge were within 2%, glasses with Ga within about 3%, and tellurides 0 to 5% too light. The number density is the same quantity over the known mean mass, so it has the same errors. No deposited film was compared, and nor was any gap, formation energy or coordination number.", "properties": {"density": {"bar": "met", "least_change_taken_as_resolved": "13%"}, "number density": {"bar": "met", "least_change_taken_as_resolved": "13%"}}}, "density_g_per_cm3": {"mean": 4.708, "standard_error": 0.011}, "atoms_per_nm3": {"mean": 34.778, "standard_error": 0.079}, "mean_coordination": {"mean": 2.864, "standard_error": 0.005}, "formation_energy_ev_per_atom": {"mean": -0.142, "standard_error": 0.005}, "r2scan_gap_ev": {"mean": 0.823, "standard_error": 0.08}, "r2scan_gap_without_tail_states_ev": {"mean": 1.483, "standard_error": 0.038}, "hse06_gap_ev": {"mean": 1.157, "standard_error": 0.086}, "hse06_gap_without_tail_states_ev": {"mean": 1.861, "standard_error": 0.045}, "each_glass_density_g_per_cm3": [4.735, 4.617, 4.646, 4.723, 4.753, 4.71, 4.714, 4.671, 4.714, 4.651, 4.751, 4.734, 4.733, 4.762, 4.677, 4.736], "neighbours": {"Ge": {"Ge": {"number": 0.481, "distance_angstrom": 2.562}, "Sb": {"number": 0.13, "distance_angstrom": 2.747}, "Se": {"number": 3.0, "distance_angstrom": 2.476}}, "Sb": {"Ge": {"number": 0.402, "distance_angstrom": 2.747}, "Sb": {"number": 0.298, "distance_angstrom": 2.949}, "Se": {"number": 2.45, "distance_angstrom": 2.69}}, "Se": {"Ge": {"number": 1.855, "distance_angstrom": 2.476}, "Sb": {"number": 0.49, "distance_angstrom": 2.69}}}, "small_cells": {"asked": 6, "relaxed": 6, "with_hse06": 6, "whose_relaxation_ended_early": 0, "with_crystalline_order": 0}, "run_times": ["a learned potential's quench at 0.5 K/ps in LAMMPS, 4 melts to a run, 4 runs (400 atoms): 4,387 to 7,030 s each on 4 vCPUs (AMD EPYC, Intel Xeon).", "a learned potential's quench of 6 small cells in LAMMPS (78 atoms): 319 s on 4 vCPUs (AMD EPYC).", "r²SCAN-D3 relaxation, 6 runs (78 to 81 atoms): 242 to 557 s each on 16 vCPUs (AMD EPYC, Intel Xeon).", "r²SCAN-D3 single point, 6 runs (78 to 81 atoms): 9 to 28 s each on 16 vCPUs (AMD EPYC, Intel Xeon).", "HSE06 single point, 6 runs (78 to 81 atoms): 30 to 52 s each on 16 vCPUs (AMD EPYC, Intel Xeon)."]}